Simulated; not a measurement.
{"step": "CCN* → C2* + N*", "face": "Ir(211)", "about": "Part of a survey of atoms and small clusters of C, B, Si and P, some with N or O, which a precursor or co-reactant might leave in the thermal atomic layer deposition of Ir on itself. The slab was cut from the crystal at rev-vdW-DF2's lattice (a = 3.859 Å), and is 8.5 Å thick, with its lowest 50% of atoms held. It has (111) terraces three atoms wide, between (100) steps. In rev-vdW-DF2's tests of this slab with Cl, CO and an adatom, a finer k-mesh than the energies' moved an energy of adsorption by up to 0.008 eV (0.4%), a wider cell (where the site was the same) by 0.009 eV (0.5%), and more held layers by 0.02 eV (1.2%), where the percentages are of those energies' mean size.", "method": "Plane-wave PAW DFT in our DFT code. rev-vdW-DF2 made the structures and vibrations, from starts that learned potentials proposed, and r²SCAN+rVV10, optB88-vdW and RPBE are single points on those structures. optB88-vdW is close kin to rev-vdW-DF2, so their agreement shows little, and RPBE has no dispersion, so it binds large fragments too weakly. A star marks what is adsorbed. Each fragment is alone in its cell on a clean face, where a film that grows is crowded and rough. Energies are electronic, with no zero-point energy unless they say so. The slab is Ir72, with its lowest 36 atoms held, in a cell of 1.09 nm² by 22.5 Å, with a dipole correction. Its k-mesh is 2×2 shifted for structures and 3×3 shifted for energies, which are extrapolated from a Gaussian smearing of 0.2 eV. Each energy had a search for lower electronic states. rev-vdW-DF2's also tested for a magnet, and the other methods have spin only where it found one. Wavenumbers are with the slab held still, so by the reduced mass the stretch of a bond to one of its atoms is too low, by up to about half where that atom is much the lighter. Reactants and products are each at their lowest found, and apart, from runs that aren't among those timed here. Atoms count as bonded within 1.22 times the sum of their covalent radii plus 0.1 Å, and hollows of different stacking aren't told apart.", "search": "The learned potential PET-MAD began 18 scans and 40 guesses with the bonds half made, and refined the lowest, which it also tried at 24 other places. Another learned potential climbed from 32 copies of the lowest tops. DFT tried 4 of the lowest paths, and a lower one may exist. Moves between sites and conformers are taken to be faster than the step. One calculator jumped between all these structures, which is the likely cause of any warning on its trajectory's energy.", "known_errors": ["Against 15 barriers of small molecules on Ru, Rh, Ir and NiAl, derived from measurements (three are those of functionals that match molecular beams, one of them RPBE), the mean absolute error was 0.41 eV (46% of the mean size) in rev-vdW-DF2, 0.50 (55%) in r²SCAN+rVV10, 0.35 (39%) in optB88-vdW and 0.16 (18%) in RPBE. On average rev-vdW-DF2 put the 7 from the gas 0.56 eV (77%) too low, the 5 splittings on the surface 0.29 eV (31%) too low and the 3 recombinations 0.28 eV (22%) too high. In rev-vdW-DF2, 29 differences between them of over 0.2 eV (0.87 on average) were 58% off, and 86% had the right sign. So rev-vdW-DF2 missed our pass mark (0.2 eV and 25%, with differences under 50% off and 85% right in sign). RPBE met it. Trends between faces are barely tested. No measured case had a halogen, a precursor or a large ligand, or was on Mo or a silicide.", "No measured case had B, Si, P, a bare cluster or a C–C scission, and the error in an energy of formation grows with each atom.", "A random 162 steps were searched again on PET-MAD alone, about three times as hard and from another seed. In rev-vdW-DF2 its top was over 0.1 eV lower (about 14% of a typical barrier) in 24, and that much higher in 11. Only 10 of the lower ones were converged saddles that lead to the products, and those were at most 0.5 eV lower.", "As a test of the program alone, VASP made r²SCAN+rVV10 single points on the same structures for 1099 steps of smaller fragments without spin. Its barriers differed from our DFT code's by a mean 0.004 eV (0.6% of their mean size), and by at most 0.03."], "outcome": "The top is a saddle that was converged on DFT's forces, with a negative curvature along its mode. DFT relaxations from its two sides gave the structures before and after it. Those could stop at 0.05 eV/Å, so either may be a shelf and no true minimum.", "top_above_the_reactants_eV": {"rev-vdW-DF2": 1.49, "r²SCAN+rVV10": 1.52, "optB88-vdW": 1.58, "RPBE": 1.63, "range": "0.14 eV, 9% of their mean size (0.09 eV without RPBE)"}, "reaction_energy_eV": {"rev-vdW-DF2": -0.79, "r²SCAN+rVV10": -0.93, "optB88-vdW": -0.67, "RPBE": -0.75, "range": "0.26 eV, 33% of their mean size (0.26 eV without RPBE)", "signs": "agree"}, "rates": {"about": "By transition-state theory, at kT/h over the highest in free energy of the top and the two sides, with no tunnelling, diffusion or count of equivalent paths. Where two fragments meet, a constant is per site, and is to be multiplied by both coverages. The adsorbate's atoms vibrate harmonically on a rigid slab, with imaginary modes and those under 50 cm⁻¹ raised to that, which understates the entropy of what is loosely bound.", "°C": [200, 300, 400], "forward": {"rev-vdW-DF2_zero_point_change_to_the_top_eV": -0.07, "rev-vdW-DF2_prefactor_over_the_top_at_300_°C_per_s": "3.1e+12", "log10_rate_constant_per_s": {"rev-vdW-DF2": [-2.6, 0.0, 1.9], "r²SCAN+rVV10": [-3.0, -0.3, 1.6], "optB88-vdW": [-3.7, -0.8, 1.2], "RPBE": [-4.2, -1.3, 0.8], "range": [1.6, 1.3, 1.1], "range_without_RPBE": [1.1, 0.8, 0.7]}}, "backward": {"rev-vdW-DF2_zero_point_change_to_the_top_eV": -0.02, "rev-vdW-DF2_prefactor_over_the_top_at_300_°C_per_s": "6.2e+12", "log10_rate_constant_per_s": {"rev-vdW-DF2": [-11.2, -7.0, -4.0], "r²SCAN+rVV10": [-13.1, -8.6, -5.4], "optB88-vdW": [-11.0, -6.8, -3.9], "RPBE": [-12.4, -8.0, -4.9], "range": [2.1, 1.8, 1.5], "range_without_RPBE": [2.1, 1.8, 1.5]}}}, "in_rev-vdW-DF2": {"apart": {"CCN*": "C to 3 Ir; N to 1 Ir", "C2*": "C to 2 Ir; C to 3 Ir", "N*": "N to 2 Ir"}, "along_the_path": {"before": {"eV_against_the_top_on_the_structures_mesh": -0.97, "parting_C2–N3_Å": 1.38, "bonded": "C to 3 Ir; C to 2 Ir; N to 2 Ir"}, "top": {"eV_against_the_top_on_the_structures_mesh": 0.0, "parting_C2–N3_Å": 2.11, "bonded": "C to 3 Ir; C to 2 Ir; N to 2 Ir"}, "after": {"eV_against_the_top_on_the_structures_mesh": -0.62, "parting_C2–N3_Å": 3.98, "bonded": "C to 3 Ir; C to 2 Ir; N to 3 Ir"}}, "at_the_top": {"bonds_to_the_slab_Å": {"C1–Ir(s)": [2.06, 2.06, 2.14], "C2–Ir(s)": [1.97, 2.14], "N3–Ir(s)": [1.89, 1.93]}, "own_bonds_Å": {"C1–C2": 1.4}, "bader_charge_e": -1.15, "bader_charges_e": {"C1": -0.33, "C2": -0.22, "N3": -0.6}, "work_function_eV": {"clean": 5.53, "with_it": 5.62}, "d_band_centre_of_the_bonded_atoms_when_clean_eV": -2.13, "largest_move_of_a_slab_atom_Å": 0.2, "wavenumbers_cm-1": "367i 249 407 441 462 469 552 613 1158", "structure_Å": "C1 0.00 0.00 0.37; C2 -0.75 -1.15 0.60; N3 0.72 -2.66 0.60; Ir(s) -0.69 -0.77 -1.50; Ir(s) -0.38 1.80 -0.57; Ir(s) 1.81 0.12 -0.60; Ir(s) -2.14 -2.47 0.10; Ir(s) 1.48 -2.48 -1.16; Ir(s) -0.02 -4.31 0.05"}}, "run_times": ["a search for a fragment's poses with the learned potential PET-MAD (75 atoms): 337 s on 16 vCPUs (AMD EPYC).", "a search for a step's saddles with the learned potential PET-MAD (75 atoms): 617 s on 16 vCPUs (AMD EPYC).", "rev-vdW-DF2 search for a saddle and its ends in our DFT code, with the learned potential PET-MAD choosing the steps, 2 runs (75 atoms): 470 to 759 s each on 16 vCPUs (AMD EPYC).", "rev-vdW-DF2 relaxation of a slab in our DFT code (72 atoms): 37 s on 16 vCPUs (AMD EPYC).", "rev-vdW-DF2 single point on a slab in our DFT code, with a search for lower electronic states, 3 runs (72 to 75 atoms): 26 to 451 s each on 16 vCPUs (AMD EPYC, Intel Xeon).", "r²SCAN+rVV10 single point on a slab in our DFT code, with a search for lower electronic states, 2 runs (72 to 75 atoms): 165 to 194 s each on 16 vCPUs (AMD EPYC).", "optB88-vdW single point on a slab in our DFT code, with a search for lower electronic states, 2 runs (72 to 75 atoms): 40 to 122 s each on 16 vCPUs (AMD EPYC).", "RPBE single point on a slab in our DFT code, with a search for lower electronic states, 2 runs (72 to 75 atoms): 46 to 47 s each on 16 vCPUs (AMD EPYC).", "searches for saddles and their ends with a learned potential, and not DFT (75 atoms): 24 s on one shared H100.", "rev-vdW-DF2 force constants of an adsorbate by finite differences in our DFT code (75 atoms): 317 s on 16 vCPUs (AMD EPYC)."]}